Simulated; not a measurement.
{"formula": "VNi2Ir8", "space_group": "C2/m", "property": "orbital make-up of the electronic states", "method": {"name": "r²SCAN, with Löwdin's projections of the states", "program": "our DFT code", "known_error": "In our tests on 61 crystals, our DFT code and VASP agreed within 0.05 eV on a centre and 1 point on a share nine times in ten, but another choice of orbitals often changes a share by 10 to 60% of itself, and typically moves a centre by 0.1 eV, or by 0.3 for an early metal's d and 0.7 for a metal's p."}, "notes": ["Our DFT code projects the states on free atoms' orbitals, made orthogonal by Löwdin's method, and our own script averages over energy, so counts and shares are approximate.", "A shell's centre is the mean energy of the middle 80% of its filled states, over all its element's atoms, and its marks are the means around their 10% and 90% points. Its count includes its share of the bonds, so a formally empty shell has one too.", "Energies are from the Fermi level, and states are counted down to −12 eV, or −17 for V 3d. A shell may have gaps between its marks, so its centre is a mean and needn't be a level. Weight in a distant band can pull a mark far out, and the centre too.", "Densities of states are of both spins, and are converged to about 5%, except beside narrow peaks and in dips. Those at the Fermi level are averaged over about 0.1 eV, so beside a steep edge they take in its tail.", "The rest of the states lies in shells that aren't named, such as most elements' outer s, or in no orbital, as between the atoms. Most metals' empty p shells aren't projected on, so their neighbours' counts and shares take in part of that weight.", "These states are calculated without spin–orbit coupling, which would split Ir 5d."], "values": {"filled_shells": {"V 3d": {"electrons_per_atom": 3.8, "centre_eV": -2.62, "lower_mark_eV": -6.2, "upper_mark_eV": -0.5}, "Ni 3d": {"electrons_per_atom": 8.8, "centre_eV": -1.91, "lower_mark_eV": -4.1, "upper_mark_eV": -0.5}, "Ir 5d": {"electrons_per_atom": 7.9, "centre_eV": -3.82, "lower_mark_eV": -6.6, "upper_mark_eV": -0.9}}, "states_at_the_fermi_level_per_eV_per_atom": 0.91, "mean_states_per_eV_per_atom_in_ranges_from_the_fermi_level": {"−1.5 to 0 eV": 1.21, "−0.3 to 0 eV": 0.99, "0 to 0.3 eV": 0.88, "0 to 1.5 eV": 0.91}, "shares_at_the_fermi_level_percent": {"Ir 5d": 62, "Ni 3d": 24, "V 3d": 8, "the rest": 7}, "states_at_the_fermi_level_per_eV_per_atom_of_its_element": {"V 3d": 0.78, "Ni 3d": 1.2, "Ir 5d": 0.77}}, "structure": {"cell": {"a": 13.584, "b": 3.783, "c": 6, "beta": 105.79}, "sites": [["V", "2a", 0, 0, 0], ["Ni", "4i", 0.2735, 0, 0.3677], ["Ir", "4i", 0.0939, 0, 0.4538], ["Ir", "4i", 0.1817, 0, 0.9092], ["Ir", "4i", 0.3646, 0, 0.8202], ["Ir", "4i", 0.4567, 0, 0.2684]], "relaxed_in": "r²SCAN", "starting_structure": "a calculated one from the Alexandria database"}, "ground_state": {"method": "r²SCAN", "program": "our DFT code", "energy_above_hull_meV_per_atom": 48, "magnetic_order": "none"}, "notes_on_the_results": {"notes": ["Within 1.5 eV of the Fermi level the density of states, per eV and atom and averaged over about 0.1 eV, is highest (1.51) at −1.40 eV. Within 1.5 eV of the Fermi level it is lowest (0.77) at +0.65 eV."]}, "run_times": {"this_property": ["Our DFT code, r²SCAN single point with density of states (11 atoms, 600 k-points, 3,888-point k-mesh for the density of states): 78 s on 16 vCPUs (AMD EPYC)."]}}